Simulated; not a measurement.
{"formula": "Ca3Pd7Au2", "space_group": "R-3m", "property": "relaxed structure and formation energy", "method": {"name": "r²SCAN", "program": "dft", "known_error": "On alloys and other crystals with few anions or none in our tests, it missed measured formation enthalpies by 0.05 eV per atom and volumes by 1.5% on average. Its competing phases and elements may have used any of our builds. Put on one zero, their energies agreed within 0.13 meV per atom in nine of ten, but about one magnetic run in fifty ended in another state."}, "notes": ["A learned potential took the relaxation's first steps, and DFT finished it. No distortion of lower symmetry was looked for, except any that an order of spins or orbitals brings, so the crystal may be unstable against one.", "The values with spin–orbit coupling rest on a further run, with no atom moved. All the others leave it out.", "The hull is built from a list of measured and predicted phases of these elements, in the same method. Most of those were relaxed by a learned potential and then loosely by DFT, which in a few left the potential's cell as it was.", "In our tests the cohesive energies of 22 transition metals missed by 0.4 eV per atom on average, and a compound carries its elements' errors in proportion.", "The states at the Fermi level are averaged over about 0.1 eV.", "A label such as Ca1 counts that element's sites, in the structure's order.", "The formation energy is relative to fcc Ca, fcc Pd (ferromagnetic in r²SCAN, unlike the real metal; the moments lower that metal by about 10 meV per Pd atom) and fcc Au.", "Our list of phases has no other structure of this formula, so none was compared."], "values": {"formation_energy_eV_per_atom": -0.622, "energy_above_hull_meV_per_atom": 0, "cohesive_energy_eV_per_atom": 4.1, "band_gap_eV": 0.0, "states_at_fermi_level_per_eV_per_atom": 0.46, "unenhanced_sommerfeld_coefficient_mJ_per_K2_per_mol_of_atoms": 1.08, "density_g_per_cm3": 9.26, "volume_Å3_per_atom": 18.82, "magnetic_order": "none", "formation_energy_with_spin_orbit_eV_per_atom": -0.62, "band_gap_with_spin_orbit_eV": 0.0, "states_at_fermi_level_with_spin_orbit_per_eV_per_atom": 0.46, "dimensions_of_bonding": 3, "is_polar": false, "nearest_neighbours_Å": {"Pd–Pd": 2.68, "Pd–Au": 2.76, "Ca–Pd": 3.08, "Ca–Au": 3.12}, "neighbours": {"Ca1": "6 Au at 3.12 Å, 12 Pd at 3.54 Å and 2 Ca at 3.75 Å", "Ca2": "12 Pd (6 at 3.08, 3 at 3.20 and 3 at 3.27 Å) and 4 Ca (3 at 3.43 and 1 at 3.75 Å)", "Pd1": "6 Pd at 2.68 Å and 6 Ca at 3.20 Å [icosahedron]", "Pd2": "5 Pd (1 at 2.68, 2 at 2.69 and 2 at 2.72 Å), 2 Au at 2.76 and 2.78 Å and 5 Ca (2 at 3.08, 1 at 3.27 and 2 at 3.54 Å) [icosahedron]", "Au": "6 Pd (3 at 2.76 and 3 at 2.78 Å), 3 Ca at 3.12 Å and 3 Au at 3.12 Å"}, "lowest_mixture_of_other_formulas": [{"formula": "CaPd2Au", "space_group": "R-3m", "share_of_atoms": 0.667, "formation_energy_eV_per_atom": -0.644, "structure_is_by_analogy": true}, {"formula": "CaPd3", "space_group": "R-3m", "share_of_atoms": 0.333, "formation_energy_eV_per_atom": -0.571, "structure_is_by_analogy": true}], "energy_above_that_mixture_meV_per_atom": -2}, "structure": {"cell": {"a": 5.407, "c": 26.756}, "sites": [["Ca", "3a", 0, 0, 0], ["Ca", "6c", 0, 0, 0.1402], ["Pd", "3b", 0, 0, 0.5], ["Pd", "18h", 0.1656, 0.8344, 0.248], ["Au", "6c", 0, 0, 0.3331]], "relaxed_in": "r²SCAN", "before_relaxation": {"source": "a calculated one from the Alexandria database", "space_group": "R-3m", "cell": {"a": 5.462, "c": 26.982}, "sites": [["Ca", "3a", 0, 0, 0], ["Ca", "6c", 0, 0, 0.1402], ["Pd", "3b", 0, 0, 0.5], ["Pd", "18h", 0.1654, 0.8346, 0.2478], ["Au", "6c", 0, 0, 0.3332]]}}, "notes_on_the_results": {"notes": ["The relaxed crystal is itself among the listed phases, one from Alexandria.", "No lower state came from starting with parallel spins."]}, "run_times": {"relaxation_and_ground_state": ["The learned potential PET-MAD, first guess at the structure, which DFT may not use (12 atoms): 17 s on 4 vCPUs (AMD EPYC).", "r²SCAN single point, 5 runs (12 atoms): from 12 s (196 k-points, light settings) to 25 s (500 k-points) on 4 vCPUs (AMD EPYC), summing to 93 s.", "r²SCAN relaxation (12 atoms, 196 k-points, 4 steps): 11 s on 16 vCPUs (AMD EPYC).", "r²SCAN single point with band energies (12 atoms, 242 k-points, bands at 98 k-points): 12 s on 16 vCPUs (AMD EPYC).", "r²SCAN single point with density of states (12 atoms, 108 k-points, 864-point k-mesh for the density of states): 13 s on 16 vCPUs (AMD EPYC).", "r²SCAN+SOC single point with density of states (12 atoms, 108 k-points, 864-point k-mesh for the density of states): 38 s on 16 vCPUs (AMD EPYC).", "Together these used 27 vCPU-minutes."]}}